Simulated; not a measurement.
{"formula": "LuNbO4", "space_group": "C2/c", "property": "spin–orbit splittings at the band edges", "method": {"name": "r²SCAN with spin–orbit coupling", "program": "dft", "known_error": "In our tests on 11 semiconductors with no atom heavier than tellurium, r²SCAN's split-off energies were typically 5% under the measured ones (in Carrier and Wei, arXiv:cond-mat/0403409), while its gaps are usually too narrow, and its spin splittings have had only one test against measurement (Sakano et al., arXiv:1205.3005)."}, "notes": ["The bands, and so the gap, were made self-consistent with spin–orbit coupling, with no atom moved.", "The crystal has an inversion, which with time reversal keeps every level twofold, so no band's spins are split.", "r²SCAN puts lutetium's filled 4f level too high, so it may form the valence top here or mix into it, where a real crystal's doesn't.", "Coordinates of k are in the reciprocal axes of the conventional cell.", "The remaining notes are on the crystal's structure and ground state.", "In a wide-gap oxide of Ti, V, Nb, Ta, Mo or W, the gap in r²SCAN is typically 0 to 15% below the measured edge of absorption, by our tests."], "values": {"r²SCAN_gap_without_the_coupling_eV": 4.09, "r²SCAN_gap_with_the_coupling_eV": 4.06, "valence_top_at": "Γ", "conduction_bottom_at": "near k = (0.11, 0.01, 0.4)", "valence_spin_splitting_meV": 0, "valence_spin_splitting_coefficient_α_eV_Å": 0, "conduction_spin_splitting_meV": 0, "conduction_spin_splitting_coefficient_α_eV_Å": 0}, "structure": {"cell": {"a": 7.015, "b": 10.833, "c": 5.054, "beta": 132.18}, "sites": [["Lu", "4e", 0, 0.1282, 0.25], ["Nb", "4e", 0, 0.6098, 0.25], ["O", "8f", 0.1652, 0.2881, 0.6631], ["O", "8f", 0.2498, 0.0324, 0.7931]], "relaxed_in": "r²SCAN", "starting_structure": "a calculated one from the Materials Project"}, "ground_state": {"method": "r²SCAN", "program": "dft", "energy_above_hull_meV_per_atom": 0, "magnetic_order": "none"}, "notes_on_the_results": {"notes": ["Without the coupling, neither edge is a threefold level that lies clear of the other bands, so no split-off energy is given."]}, "run_times": {"this_property": ["r²SCAN+SOC single point with band energies (12 atoms, 75 k-points, with a search for the band edges): 4.2 min on 16 vCPUs (Intel Xeon)."]}}